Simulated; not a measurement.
{"conductor": "Al (fcc)", "boundary": "Σ9 (111)/(-1-15)[1-10] asymmetric tilt boundary", "disorientation_deg": 38.9, "series": ["The resistance of grain boundaries in Al (fcc): the misorientation of the (114) twin, on other planes through [1-10]", "The resistance of the Σ9 (111)/(-1-15)[1-10] asymmetric tilt boundary in cubic conductors"], "method": "Landauer transmission at zero bias between two semi-infinite perfect crystals, from plane-wave PAW DFT in our DFT code, in r²SCAN, PBEsol and LAK (the meta-GGA of Lebeda, Aschebrock and Kümmel), all on one structure. The junction's potential comes from a slab of 66 atoms, with about 15 Å or more of each crystal, k-points that span 38 Å or more, a Gaussian smearing of 0.1 eV and no search for lower electronic states. Each crystal's potential comes from a bulk run of its own. The plane waves fade out smoothly around 300 eV in r²SCAN, 300 eV in PBEsol and 570 eV in LAK. The conductance per area, G, is averaged over the electrons' energies at 300 K, with the atoms at rest, and is summed over 833 inequivalent k-points in r²SCAN, which the program refined. With G₁ and G₂ the perfect crystals' ballistic conductances, the specific resistance is 1/G − (1/G₁ + 1/G₂)/2, a formula that takes the arriving electrons' directions to be randomised. 1 fΩ m² is 10⁻¹⁵ Ω m². In r²SCAN, PBEsol and LAK we left out the program's second self-consistent run, at 300 K and on refined k-points.", "structure_found_by": "The clean boundary is flat, ordered and at 0 K. 1,095 trials on interatomic potentials, ranked by the learned potential PET-MAD, proposed its forms. r²SCAN relaxed the best in a periodic bicrystal, whose boundaries are about 14 Å apart, and this is the lowest that ended soundly, or the simplest that ties with it. It was then set between two perfect crystals at r²SCAN's lattice, which were held at the offset of that bicrystal's grains, and r²SCAN relaxed the 20 Å between them again, in a slab with about 7 Å or more of each.", "tests": "On 15 ordered grain boundaries in 11 conductors, 25 Å of each crystal in the slab changed the resistance by at most 0.5%. Relaxing a region about 10 Å thicker around each of those boundaries changed its resistance by at most 2%. As a second code, SIESTA with TBtrans repeated 200 of our smaller ordered boundaries in PBEsol, on the same structures and by the same formula. Of those, 95 had a guest, and 183 were drawn at random. It gave no result on 2 more. Our DFT code's whole resistance differed from SIESTA's by a median 1.3%, and by at most 20%.", "lab_check": "This method missed its lab check. As a share of what measured polycrystals show for each boundary crossed, which is itself uncertain by up to twofold, the median resistance of clean coincidence boundaries was about 90% in Al, 20% in Cu and 20% in Ni. Against less certain measurements it was about 50% in Au and 80% in Mo. Aluminium's coherent twin resisted 9 times as much as in its one measurement, in each of two programs. Earlier studies by this method missed too, as real boundaries in bulk metals resisted more than the calculated ones.", "results": {"r²SCAN": {"specific_resistance_fOhm_m2": 0.312, "conductance_per_fOhm_m2": 0.9852, "perfect_crystal's_ballistic_conductance_per_fOhm_m2": {"lower grain": 1.39, "upper grain": 1.46}, "percent_of_channels_reflected": {"lower grain": 29.2, "upper grain": 32.4}, "percent_that_must_reflect_for_want_of_a_channel_at_the_same_wavevector_of_this_cell": {"lower grain": 8.0, "upper grain": 12.0}, "program's_estimate_of_the_k_sum's_error_in_the_conductance_percent": 0.5}, "PBEsol": {"specific_resistance_fOhm_m2": 0.288, "conductance_per_fOhm_m2": 1.047, "perfect_crystal's_ballistic_conductance_per_fOhm_m2": {"lower grain": 1.47, "upper grain": 1.53}, "percent_of_channels_reflected": {"lower grain": 28.7, "upper grain": 31.7}, "percent_that_must_reflect_for_want_of_a_channel_at_the_same_wavevector_of_this_cell": {"lower grain": 8.0, "upper grain": 12.0}, "program's_estimate_of_the_k_sum's_error_in_the_conductance_percent": 0.5}, "LAK": {"specific_resistance_fOhm_m2": 0.316, "conductance_per_fOhm_m2": 0.9681, "perfect_crystal's_ballistic_conductance_per_fOhm_m2": {"lower grain": 1.36, "upper grain": 1.43}, "percent_of_channels_reflected": {"lower grain": 29.0, "upper grain": 32.2}, "percent_that_must_reflect_for_want_of_a_channel_at_the_same_wavevector_of_this_cell": {"lower grain": 8.0, "upper grain": 12.0}, "program's_estimate_of_the_k_sum's_error_in_the_conductance_percent": 0.5}}, "range_across_methods_as_percent_of_their_mean": 9.2, "resistivity_that_one_such_boundary_across_a_line_every_10_nm_would_add_uOhm_cm": {"r²SCAN": 3.12, "PBEsol": 2.88, "LAK": 3.16}, "copper_calculated_likewise": {"boundary": "Σ9 (111)/(-1-15)[1-10] asymmetric tilt boundary", "specific_resistance_fOhm_m2": {"r²SCAN": 0.143, "PBEsol": 0.144, "LAK": 0.146}, "this_boundary's_over_that": {"r²SCAN": 2.2, "PBEsol": 2.0, "LAK": 2.2}}, "the_boundary": {"about": "In r²SCAN, for the clean boundary in the periodic bicrystal. A bond joins atoms within 3.41 Å. An atom is disturbed if its neighbours lie, as a root mean square, over a tenth of the shortest bond from their places in either grain.", "lattice_constants_A": [3.995, 3.995, 3.995], "energy_J_m2": 0.54, "excess_volume_A3_per_A2": 0.3, "repeat's_area_A2": 20.7, "the_boundary's_plane_is": "no mirror or glide plane", "disturbed_atoms_per_nm2": 28.9, "net_bonds_missing_per_nm2": 19.3, "shortest_distances_A": {"bicrystal": {"Al–Al": 2.69}, "bulk": {"Al–Al": 2.82}}}, "its_electrons": {"method": "r²SCAN", "percent_reflected_at_0.15_eV_below_the_Fermi_level_at_it_and_0.15_eV_above": [28, 31, 31]}, "structure": {"repeat_in_the_plane_A": [[2.8246, 0.0, 0.0], [1.4123, 7.3387, 0.0]], "lower_crystal": {"fills_the_heights_below_A": 4.961, "vectors_A": [[1.4123, -2.4462, 0.0], [2.8246, 0.0, 0.0], [1.4123, -0.8154, 2.3063]], "atoms_A": [["Al", 2.118, 2.854, 6.115]]}, "atoms_between_A": [["Al", 2.118, 2.856, 6.124], ["Al", 0.706, 0.414, 6.115], ["Al", 3.531, 5.303, 6.113], ["Al", 2.118, 4.497, 8.427], ["Al", 3.531, 6.94, 8.419], ["Al", 0.706, 2.034, 8.44], ["Al", 0.706, 3.677, 10.687], ["Al", 2.118, 6.153, 10.73], ["Al", 2.118, 1.199, 10.767], ["Al", 2.118, 2.84, 12.953], ["Al", 3.531, 5.362, 12.963], ["Al", 0.706, 0.457, 13.339], ["Al", 3.531, 3.727, 15.096], ["Al", 3.531, 6.476, 15.521], ["Al", 2.118, 1.768, 16.335], ["Al", 2.118, 4.607, 17.255], ["Al", 2.118, 7.267, 17.921], ["Al", 0.706, 2.638, 18.688], ["Al", 3.531, 5.376, 19.518], ["Al", 2.118, 0.744, 20.243], ["Al", 2.118, 3.454, 21.014], ["Al", 2.118, 6.188, 21.803], ["Al", 0.706, 1.559, 22.561], ["Al", 3.531, 4.271, 23.322], ["Al", 3.531, 6.994, 24.099]], "upper_crystal": {"fills_the_heights_above_A": 24.481, "vectors_A": [[2.8246, 0.0, 0.0], [1.4123, 7.3387, 0.0], [0.0, 2.718, 0.7688]], "atoms_A": [["Al", 2.118, 3.467, 21.022]]}}, "run_times": ["r²SCAN relaxation between two leads, in our DFT code (43 atoms): 20 s on 16 vCPUs (Intel Xeon 6975P-C).", "r²SCAN transmission in our DFT code (66 atoms): 277 s on 16 vCPUs (AMD EPYC).", "PBEsol transmission in our DFT code (66 atoms): 418 s on 16 vCPUs (Intel Xeon).", "LAK transmission in our DFT code (66 atoms): 1,341 s on 16 vCPUs (Intel Xeon)."]}